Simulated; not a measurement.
{"formula": "ZnSn0.375Si0.625P2", "space_group": "I-42d", "property": "random alloy", "of": {"alloy": "ZnSn1-xSixP2", "x": 0.625}, "method": {"name": "r²SCAN on a special quasirandom cell of 128 atoms, at 0 K and without the entropy of mixing; the gap is HSE06's without spin–orbit coupling, self-consistent on one k-point, plus what a dense mesh adds in the end members, and with degenerate band edges averaged", "program": "The DFT code, and icet 4.0 for the arrangement", "known_error": "In our tests on 14 alloys of tetrahedral semiconductors, the gap (with spin–orbit coupling, where that was calculated) was on average 0.2 eV narrower than the measured one (mostly at low temperature); and outside the nitrides the bowing was on average 0.1 eV off, and usually too small."}, "notes": ["A point with no name holds a band edge of an end member, and in the alloy may lie on a valley's slope.", "The distances are means over each shared site's 4 nearest atoms.", "The formation energy is relative to hcp Zn, diamond Si, grey Sn and black P (measured enthalpies usually start from red P or else from white P, which lies higher).", "Our list of phases has no other structure of this formula, so none was compared.", "Coordinates of k are in the reciprocal axes of the conventional cell."], "caution": "Some of these results are doubtful; see the notes after them.", "structure": {"cell": {"a": 5.476, "c": 10.803}, "sites": [["Zn", "4a", 0, 0, 0], [{"Sn": 0.375, "Si": 0.625}, "4b", 0, 0, 0.5], ["P", "8d", 0.2523, 0.25, 0.125]], "relaxed_in": "r²SCAN", "starting_structure": "one between the relaxed ZnSnP2 and ZnSiP2, both begun in the structure of ZnSnP2, which is a calculated one from the Materials Project"}, "values": {"band_gap_eV": 1.97, "band_gap_with_spin_orbit_eV": 1.96, "gap_type": null, "valence_top_at": "Γ", "conduction_bottom_at": "Γ", "gaps_to_the_conduction_edge_at_other_points_eV": {"near k = (0.07, 0, 1)": 1.98}, "bowing_at_this_x_eV": 0.13, "end_members_gaps_in_this_structure_eV": {"ZnSnP2": 1.68, "ZnSiP2": 1.98}, "mixing_energy_meV_per_atom": 16.3, "interaction_parameter_eV_per_shared_site": 0.279, "formation_energy_eV_per_atom": -0.339, "density_g_per_cm3": 3.88, "volume_Å3_per_atom": 20.25, "volume_above_vegards_law_percent": 0.0, "mean_nearest_neighbour_distances_Å": {"Sn–P": 2.49, "Si–P": 2.27}}, "ground_state": {"method": "r²SCAN", "program": "dft", "energy_above_hull_meV_per_atom": 16}, "notes_on_the_results": {"notes": ["The direct and indirect gaps are too close to tell which is the smaller.", "Two conduction states at Γ cross in this series. One is zinc blende's s-like state, which is the lower of the two in ZnSnP2. The cations' order folds the other to Γ from zinc blende's zone boundary, and it's the lower in ZnSiP2, whose least gap needn't be at Γ. This cell's edge is the folded one, by an unfolding of its semilocal levels onto zinc blende, with the shift that HSE06 gives them in the end members. So its gap at Γ is direct only by folding, and probably absorbs light weakly. The bowing is taken between the end members' HSE06 gaps to that same state, which are 2.03 eV in ZnSnP2 and 1.98 in ZnSiP2.", "The structure is the supercell's average, in ZnSnP2's symmetry, and the atoms lie up to 0.23 Å from its sites. A learned potential took the relaxation's first steps, and DFT finished it."]}, "run_times": {"this_property": ["r²SCAN single point, 8 runs (8 atoms): from 5 s (32 k-points) to 12 s (128 k-points) on 4 vCPUs, summing to 70 s.", "r²SCAN relaxation, 3 runs (8 atoms): from 7 s (36 k-points, 5 steps) to 11 s (75 k-points, 5 steps) on 4 vCPUs, summing to 26 s.", "r²SCAN relaxation (128 atoms, 2×2×2 k-mesh, 5 steps): 3.0 min on 16 vCPUs (AMD EPYC).", "r²SCAN single point with band energies, 6 runs (8 atoms): from 6 s (16 k-points, bands at 5 k-points) to 11 s (75 k-points, bands at 16 k-points) on 4 vCPUs, summing to 54 s.", "r²SCAN single point with band energies (128 atoms, 1 k-point, bands at 9 k-points): 99 s on 16 vCPUs (AMD EPYC).", "r²SCAN+SOC single point with band energies, 3 runs (8 atoms): from 11 s (32 k-points, bands at 9 k-points) to 21 s (16 k-points, bands at 5 k-points) on 4 vCPUs, summing to 47 s.", "The learned potential PET-MAD, first guess at the structure, which DFT may not use (8 atoms): 16 s on 4 vCPUs (AMD EPYC).", "The learned potential PET-MAD, relaxations of the shaken end members, with the choice of their supercell (128 atoms): 62 s on 4 vCPUs (Intel Xeon).", "HSE06 single point with band energies, 4 runs (8 atoms, bands at 5 k-points): from 15 s to 51 s (both of those: 75 k-points) on 16 vCPUs (AMD EPYC), summing to 1.8 min.", "icet and the learned potential PET-MAD, search for a special quasirandom structure, and its relaxation to start DFT from (128 atoms): 48 s on 4 vCPUs (Intel Xeon).", "HSE06 single point with unfolded bands (128 atoms, 1 k-point, bands at 3 k-points): 26 min on 32 vCPUs (AMD EPYC).", "HSE06 single point with unfolded bands, 2 runs (8 atoms, 16 k-points, bands at 2 k-points): 85 s to 2.1 min each on 16 vCPUs (Intel Xeon).", "r²SCAN single point with unfolded bands, 3 runs (bands at 2 k-points): from 5 s (8 atoms, 16 k-points) to 4.9 min (128 atoms, 1 k-point) on 16 vCPUs (Intel Xeon), summing to 5.1 min.", "Together these used 18 vCPU-hours.", "Of these, the runs added for a random alloy's supercell (methods run: r²SCAN, a learned potential, HSE06, r²SCAN+SOC) used 18 vCPU-hours.", "A calculation may also rest on runs that weren't added for it.", "Its runs, timed or not, include those on its pure end members."]}}